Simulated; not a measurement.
{"formula": "Mg8Ir2Pt", "space_group": "Immm", "property": "optical response and colour of a metal", "method": {"name": "r²SCAN", "program": "dft", "known_error": "In our tests on 21 metals, its reflectance near 633 nm missed the measured one by 4 percentage points in the median, but by 19 to 28 in copper, TiN and AuAl₂, and in an earlier test by 38 in VN."}, "notes": ["The spectrum is that of independent particles, without local fields or spin–orbit coupling. The free electrons' damping isn't calculated, but taken as 0.1 eV. The transitions between bands are smeared by 0.1 eV, and their lifetimes, which would smooth peaks and dips, are left out.", "A reflectance is a flat surface's at normal incidence, and the colour is that of its mirror reflection in daylight. They and ε are means over polarisations. The film is free-standing and has that mean ε, and the sunlight is AM1.5G. The sphere is far smaller than the wavelength, and a value for a range is a mean over photon energy. The dip is the lowest clear local minimum from 390 to 750 nm, and its place is only rough.", "The lowest plasmon is taken as the first energy at which ε₁ rises through zero with an ε₂ under 2, or under 5 if that zero is sharp. The strongest peak of energy loss can lie far higher. Over 8 eV ε₁ often grazes zero, so the plasmon can be many eV wide, and another zero could have counted. Its energy hasn't been tested against measurement."], "structure": {"cell": {"a": 4.455, "b": 6.612, "c": 13.135}, "sites": [["Mg", "4g", 0, 0.2902, 0], ["Mg", "4i", 0, 0, 0.1634], ["Mg", "8l", 0, 0.2253, 0.3467], ["Ir", "4j", 0.5, 0, 0.3168], ["Pt", "2b", 0, 0.5, 0.5]], "relaxed_in": "r²SCAN", "starting_structure": "a calculated one from the Alexandria database"}, "values": {"unscreened_plasma_energy_of_free_electrons_eV": 5.21, "least_unscreened_plasma_energy_over_polarisations_eV": 4.67, "polarisation_of_plasmon_and_onset": "along b", "lowest_plasmon_eV": 13.64, "interband_onset_eV": null, "reflectance_percent": {"450 nm": 55, "550 nm": 60, "633 nm": 64, "650 nm": 65}, "permittivity_at_633_nm": {"ε1": -9.0, "ε2": 15}, "dip_in_reflectance": {"wavelength_nm": 400, "reflectance_percent": 51}, "interband_ε2": {"0.5 eV": 48, "0.75 eV": 32, "1 eV": 34, "1.25 eV": 35, "1.5 eV": 25, "2 eV": 14, "3 eV": 10, "5 eV": 3.4}, "plasmonic_quality_−ε1/ε2_at_633_nm": 0.62, "colour_CIELAB": {"L*": 82, "a*": 1, "b*": 5, "C*": 5}, "sunlight_absorbed_by_an_opaque_piece_percent": 33, "daylight_through_a_10_nm_film_percent": 29, "width_of_hyperbolic_range_eV": 0.0, "absorption_of_a_small_sphere_in_water_um2_per_um3": {"400 to 700 nm": 21, "700 to 1350 nm": 4.3}, "mean_interband_ε2_from_800_to_2500_nm": 33}, "ground_state": {"method": "r²SCAN", "program": "dft", "energy_above_hull_meV_per_atom": 29, "magnetic_order": "none"}, "notes_on_the_results": {"notes": ["The free electrons' plasma energy is 5.21 eV (5.4 along a, 5.5 along b and 4.7 along c). The plasmon is given for light polarised along b, where the crystal conducts best. That polarisation's ε₁ first rises through zero at 6.48 eV, but with an ε₂ of 2.6 that is too damped to count as a plasmon. With such a loss a zero counts only if its width is under a fifth of its energy, and this one's width is 1.69 eV. The lowest zero that is sharp, or has little loss, is the plasmon at 13.64 eV.", "For light polarised along b, the ε₂ of the transitions between bands is already over 1 at 0.3 eV, the lowest energy that is looked at, so no onset is given. A clear window, in which it stays under 1 just above the plasmon, is looked for only where the plasmon lies under 5 eV.", "At 633 nm, depending on the polarisation, it reflects 66% along a, 63% along b and 63% along c, a contrast of 4 points by the unrounded values.", "The absorption of a small sphere of it in water has no strong, clear peak between 0.5 and 5 eV, but rises to 140 μm² per μm³ by 5 eV. The sphere's plasmon needs ε₁ near −3.5 and a small ε₂.", "From 6.54 eV to 7.15 eV, ε₁ is negative for one polarisation and positive for another, and that is the widest of several such stretches. But to count as hyperbolic it has to be larger in size than ε₂ in both, and no such range is 0.05 eV wide. Within that stretch it comes nearest at 6.84 eV, where ε is −0.66 + 3.6i along a, 0.69 + 3.5i along b and −0.25 + 3.5i along c.", "The remaining notes are on the crystal's structure and ground state.", "The crystal's relaxation began in space group C2/m with 11 atoms in the primitive cell, and ended within 0.03 Å of the higher symmetry of space group Immm."]}, "run_times": {"this_property": ["r²SCAN single point with independent-particle optics (11 atoms, 320 k-points, 80-point k-mesh for the optics, 142 bands, k·p interpolation between the k-points): 43 s on 16 vCPUs (AMD EPYC)."]}}